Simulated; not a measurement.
{"material": "amorphous Sc₂Si₂O₇ on 4H-SiC", "family": "amorphous insulators on GaN and silicon carbide", "design": {"channel": "4H-SiC", "host": "Si", "guest": "Sc", "share": 0.5, "nitrogen": 0}, "what": "one periodic stack of amorphous Sc₂Si₂O₇ and 4H-SiC(0001), with two interfaces", "formula": "Sc18C120H24O75Si138", "method": "Quenched from the melt with the learned potential PET-MAD, and partly relaxed in r²SCAN with the channel's inner planes held. The barriers use this stack's line-up, HSE06 edges for the channel, and dielectric-dependent PBE0 edges for the vibrating glass. The channel is two mirrored halves, whose backs are capped with hydrogen and face each other across a gap.", "check_against_measurements": {"summary": "Barriers for holes were compared with 18 photoemission values from three groups, mostly of simple oxides on GaN. A change of insulator within one group's values was 0.63 eV off, against 1.03 eV for predicting no change, but among the metal oxides alone it was hardly better than predicting no change. Barriers for electrons failed the same check (1.6 eV off, no better than no change), and oxynitrides, the interface's own dipole and the other properties are unchecked.", "properties": {"barrier for holes": {"bar": "missed, with an error in a change of 0.63 eV, where 0.5 was allowed and predicting no change gives 1.03", "least_change_taken_as_resolved": "0.65 eV"}}, "failed": {"barrier for electrons": "an error in a change of 1.63 eV, against a bar of 0.50 and 1.60 for predicting no change"}}, "known_limit": "Against 12 measured cases on GaN and SiC, ten of this method's conduction edges were within about 0.8 eV, as often high as low. MgO's was about 3 eV too low, and that of an oxide of Al and Ti 1.5 eV too high. So a change in the barrier for electrons between insulators was no better than predicting none.", "caveats": ["By our own rule, a cell is partly crystallised if its cations' strongest Bragg peak is over half a perfect crystal's. Glassy ones have 0.15 to 0.4 of it, and some lie between.", "The hybrid's gaps of these glasses can miss those of real films by about 2 eV either way. Silica's is 9.9 eV against a measured 8.9 (Afanas'ev and Stesmans, 2000), and MgO's barriers on GaN are 2.3 eV for holes and 0.1 for electrons, against a measured 1.2 and 2.8 (Supardan and colleagues, 2019)."], "against_photoemission": "This very pair wasn't compared. In the check's SiO₂ on 4H-SiC, the insulator's conduction edge over the channel's valence edge is 0.13 eV above one group's measured value, and the barrier for holes is 0.88 eV above one group's measured value. This design may miss by another amount.", "quench_ps": 13.8, "partly_crystallised": false, "strongest_bragg_peak_of_the_cations": 0.282, "barriers_ev": {"electrons": 1.582, "holes": 2.741}, "r2scan_gap_at_one_k_point_ev": 2.371, "largest_force_left_ev_angstrom": 0.044, "structure_from_learned_potential": {"lattice_angstrom": [[9.228, 5.328, 0.0], [-9.228, 5.328, 0.0], [0.0, 0.0, 45.034]], "sites_fractional": [["Si", 0.9978, 0.4974, 0.6096], ["Si", 0.1634, 0.8296, 0.609], ["Si", 0.004, 0.004, 0.6087], ["Si", 0.1666, 0.3383, 0.6096], ["Si", 0.3337, 0.668, 0.6088], ["Si", 0.3351, 0.1688, 0.6077], ["Si", 0.498, 0.4988, 0.6068], ["Si", 0.6637, 0.8312, 0.6083], ["Si", 0.5015, 0.9974, 0.6097], ["Si", 0.6652, 0.3347, 0.6071], ["Si", 0.831, 0.6723, 0.6096], ["Si", 0.8337, 0.1684, 0.6097], ["C", 0.1645, 0.6648, 0.5949], ["C", 0.333, 0.9984, 0.596], ["C", 0.1685, 0.1702, 0.5951], ["C", 0.3337, 0.5019, 0.5942], ["C", 0.5003, 0.8339, 0.5944], ["C", 0.5, 0.3334, 0.5928], ["C", 0.6652, 0.6666, 0.5941], ["C", 0.8334, 1.0, 0.5958], ["C", 0.6655, 0.1667, 0.5951], ["C", 0.8332, 0.5039, 0.5959], ["C", 0.9995, 0.8348, 0.595], ["C", 0.9985, 0.3332, 0.5944], ["Si", 0.166, 0.6659, 0.553], ["Si", 0.3334, 0.9994, 0.5532], ["Si", 0.1668, 0.1676, 0.5529], ["Si", 0.3331, 0.5003, 0.5526], ["Si", 0.5, 0.8334, 0.5527], ["Si", 0.4999, 0.3332, 0.5518], ["Si", 0.6664, 0.6666, 0.5524], ["Si", 0.8335, 0.0003, 0.5532], ["Si", 0.6663, 0.1664, 0.5529], ["Si", 0.8336, 0.5011, 0.5531], ["Si", 0.9997, 0.8334, 0.5529], ["Si", 0.9998, 0.3334, 0.5529], ["C", 0.1667, 0.5, 0.5387], ["C", 0.3333, 0.8333, 0.5387], ["C", 0.1667, 1.0, 0.5387], ["C", 0.3333, 0.3333, 0.5387], ["C", 0.5, 0.6667, 0.5387], ["C", 0.5, 0.1667, 0.5387], ["C", 0.6667, 0.5, 0.5387], ["C", 0.8333, 0.8333, 0.5387], ["C", 0.6667, 1.0, 0.5387], ["C", 0.8333, 0.3333, 0.5387], ["C", 0.0, 0.6667, 0.5387], ["C", 0.0, 0.1667, 0.5387], ["Si", 0.1667, 0.5, 0.4967], ["Si", 0.3333, 0.8333, 0.4967], ["Si", 0.1667, 1.0, 0.4967], ["Si", 0.3333, 0.3333, 0.4967], ["Si", 0.5, 0.6667, 0.4967], ["Si", 0.5, 0.1667, 0.4967], ["Si", 0.6667, 0.5, 0.4967], ["Si", 0.8333, 0.8333, 0.4967], ["Si", 0.6667, 1.0, 0.4967], ["Si", 0.8333, 0.3333, 0.4967], ["Si", 0.0, 0.6667, 0.4967], ["Si", 0.0, 0.1667, 0.4967], ["C", 0.1667, 0.6667, 0.4827], ["C", 0.3333, 0.0, 0.4827], ["C", 0.1667, 0.1667, 0.4827], ["C", 0.3333, 0.5, 0.4827], ["C", 0.5, 0.8333, 0.4827], ["C", 0.5, 0.3333, 0.4827], ["C", 0.6667, 0.6667, 0.4827], ["C", 0.8333, 0.0, 0.4827], ["C", 0.6667, 0.1667, 0.4827], ["C", 0.8333, 0.5, 0.4827], ["C", 0.0, 0.8333, 0.4827], ["C", 0.0, 0.3333, 0.4827], ["Si", 0.1667, 0.6667, 0.4408], ["Si", 0.3333, 0.0, 0.4408], ["Si", 0.1667, 0.1667, 0.4408], ["Si", 0.3333, 0.5, 0.4408], ["Si", 0.5, 0.8333, 0.4408], ["Si", 0.5, 0.3333, 0.4408], ["Si", 0.6667, 0.6667, 0.4408], ["Si", 0.8333, 0.0, 0.4408], ["Si", 0.6667, 0.1667, 0.4408], ["Si", 0.8333, 0.5, 0.4408], ["Si", 0.0, 0.8333, 0.4408], ["Si", 0.0, 0.3333, 0.4408], ["C", 1.0, 0.5, 0.4269], ["C", 0.1667, 0.8333, 0.4269], ["C", 0.0, 0.0, 0.4269], ["C", 0.1667, 0.3333, 0.4269], ["C", 0.3333, 0.6667, 0.4269], ["C", 0.3333, 0.1667, 0.4269], ["C", 0.5, 0.5, 0.4269], ["C", 0.6667, 0.8333, 0.4269], ["C", 0.5, 1.0, 0.4269], ["C", 0.6667, 0.3333, 0.4269], ["C", 0.8333, 0.6667, 0.4269], ["C", 0.8333, 0.1667, 0.4269], ["Si", 1.0, 0.5, 0.3849], ["Si", 0.1667, 0.8333, 0.3849], ["Si", 0.0, 0.0, 0.3849], ["Si", 0.1667, 0.3333, 0.3849], ["Si", 0.3333, 0.6667, 0.3849], ["Si", 0.3333, 0.1667, 0.3849], ["Si", 0.5, 0.5, 0.3849], ["Si", 0.6667, 0.8333, 0.3849], ["Si", 0.5, 1.0, 0.3849], ["Si", 0.6667, 0.3333, 0.3849], ["Si", 0.8333, 0.6667, 0.3849], ["Si", 0.8333, 0.1667, 0.3849], ["C", 0.1667, 0.6667, 0.3709], ["C", 0.3333, 0.0, 0.3709], ["C", 0.1667, 0.1667, 0.3709], ["C", 0.3333, 0.5, 0.3709], ["C", 0.5, 0.8333, 0.3709], ["C", 0.5, 0.3333, 0.3709], ["C", 0.6667, 0.6667, 0.3709], ["C", 0.8333, 0.0, 0.3709], ["C", 0.6667, 0.1667, 0.3709], ["C", 0.8333, 0.5, 0.3709], ["C", 0.0, 0.8333, 0.3709], ["C", 0.0, 0.3333, 0.3709], ["H", 0.1667, 0.6667, 0.3471], ["H", 0.3333, 0.0, 0.3471], ["H", 0.1667, 0.1667, 0.3471], ["H", 0.3333, 0.5, 0.3471], ["H", 0.5, 0.8333, 0.3471], ["H", 0.5, 0.3333, 0.3471], ["H", 0.6667, 0.6667, 0.3471], ["H", 0.8333, 0.0, 0.3471], ["H", 0.6667, 0.1667, 0.3471], ["H", 0.8333, 0.5, 0.3471], ["H", 0.0, 0.8333, 0.3471], ["H", 0.0, 0.3333, 0.3471], ["Si", 0.001, 0.5017, 0.9994], ["Si", 0.1664, 0.8355, 0.0003], ["Si", 0.9975, 0.001, 0.0006], ["Si", 0.165, 0.3385, 0.0006], ["Si", 0.332, 0.67, 0.0007], ["Si", 0.3318, 0.1714, 0.9987], ["Si", 0.4967, 0.5045, 0.9999], ["Si", 0.6672, 0.837, 0.0038], ["Si", 0.5012, 0.0013, 0.0006], ["Si", 0.6644, 0.3328, 0.9986], ["Si", 0.8319, 0.6701, 0.0007], ["Si", 0.8363, 0.1707, 0.9993], ["C", 0.1656, 0.6691, 0.014], ["C", 0.3334, 0.0047, 0.0133], ["C", 0.165, 0.1688, 0.0129], ["C", 0.332, 0.5029, 0.0146], ["C", 0.4995, 0.8349, 0.0149], ["C", 0.4987, 0.3367, 0.0126], ["C", 0.6648, 0.6671, 0.0148], ["C", 0.8341, 0.0036, 0.015], ["C", 0.6678, 0.169, 0.0134], ["C", 0.832, 0.5017, 0.0123], ["C", 0.9996, 0.8352, 0.0143], ["C", 0.9998, 0.3368, 0.0145], ["Si", 0.1663, 0.6668, 0.0559], ["Si", 0.3333, 0.0013, 0.0556], ["Si", 0.1664, 0.1668, 0.0556], ["Si", 0.333, 0.5005, 0.0562], ["Si", 0.4997, 0.8336, 0.0565], ["Si", 0.4997, 0.3336, 0.0554], ["Si", 0.6661, 0.666, 0.0565], ["Si", 0.8338, 0.0012, 0.0565], ["Si", 0.6671, 0.1674, 0.0555], ["Si", 0.833, 0.5, 0.0553], ["Si", 0.0, 0.8336, 0.0561], ["Si", 0.9999, 0.3341, 0.056], ["C", 0.1667, 0.5, 0.0698], ["C", 0.3333, 0.8333, 0.0698], ["C", 0.1667, 1.0, 0.0698], ["C", 0.3333, 0.3333, 0.0698], ["C", 0.5, 0.6667, 0.0698], ["C", 0.5, 0.1667, 0.0698], ["C", 0.6667, 0.5, 0.0698], ["C", 0.8333, 0.8333, 0.0698], ["C", 0.6667, 1.0, 0.0698], ["C", 0.8333, 0.3333, 0.0698], ["C", 0.0, 0.6667, 0.0698], ["C", 0.0, 0.1667, 0.0698], ["Si", 0.1667, 0.5, 0.1118], ["Si", 0.3333, 0.8333, 0.1118], ["Si", 0.1667, 1.0, 0.1118], ["Si", 0.3333, 0.3333, 0.1118], ["Si", 0.5, 0.6667, 0.1118], ["Si", 0.5, 0.1667, 0.1118], ["Si", 0.6667, 0.5, 0.1118], ["Si", 0.8333, 0.8333, 0.1118], ["Si", 0.6667, 1.0, 0.1118], ["Si", 0.8333, 0.3333, 0.1118], ["Si", 0.0, 0.6667, 0.1118], ["Si", 0.0, 0.1667, 0.1118], ["C", 0.1667, 0.6667, 0.1258], ["C", 0.3333, 0.0, 0.1258], ["C", 0.1667, 0.1667, 0.1258], ["C", 0.3333, 0.5, 0.1258], ["C", 0.5, 0.8333, 0.1258], ["C", 0.5, 0.3333, 0.1258], ["C", 0.6667, 0.6667, 0.1258], ["C", 0.8333, 0.0, 0.1258], ["C", 0.6667, 0.1667, 0.1258], ["C", 0.8333, 0.5, 0.1258], ["C", 0.0, 0.8333, 0.1258], ["C", 0.0, 0.3333, 0.1258], ["Si", 0.1667, 0.6667, 0.1677], ["Si", 0.3333, 0.0, 0.1677], ["Si", 0.1667, 0.1667, 0.1677], ["Si", 0.3333, 0.5, 0.1677], ["Si", 0.5, 0.8333, 0.1677], ["Si", 0.5, 0.3333, 0.1677], ["Si", 0.6667, 0.6667, 0.1677], ["Si", 0.8333, 0.0, 0.1677], ["Si", 0.6667, 0.1667, 0.1677], ["Si", 0.8333, 0.5, 0.1677], ["Si", 0.0, 0.8333, 0.1677], ["Si", 0.0, 0.3333, 0.1677], ["C", 1.0, 0.5, 0.1816], ["C", 0.1667, 0.8333, 0.1816], ["C", 0.0, 0.0, 0.1816], ["C", 0.1667, 0.3333, 0.1816], ["C", 0.3333, 0.6667, 0.1816], ["C", 0.3333, 0.1667, 0.1816], ["C", 0.5, 0.5, 0.1816], ["C", 0.6667, 0.8333, 0.1816], ["C", 0.5, 1.0, 0.1816], ["C", 0.6667, 0.3333, 0.1816], ["C", 0.8333, 0.6667, 0.1816], ["C", 0.8333, 0.1667, 0.1816], ["Si", 1.0, 0.5, 0.2236], ["Si", 0.1667, 0.8333, 0.2236], ["Si", 0.0, 0.0, 0.2236], ["Si", 0.1667, 0.3333, 0.2236], ["Si", 0.3333, 0.6667, 0.2236], ["Si", 0.3333, 0.1667, 0.2236], ["Si", 0.5, 0.5, 0.2236], ["Si", 0.6667, 0.8333, 0.2236], ["Si", 0.5, 1.0, 0.2236], ["Si", 0.6667, 0.3333, 0.2236], ["Si", 0.8333, 0.6667, 0.2236], ["Si", 0.8333, 0.1667, 0.2236], ["C", 0.1667, 0.6667, 0.2376], ["C", 0.3333, 0.0, 0.2376], ["C", 0.1667, 0.1667, 0.2376], ["C", 0.3333, 0.5, 0.2376], ["C", 0.5, 0.8333, 0.2376], ["C", 0.5, 0.3333, 0.2376], ["C", 0.6667, 0.6667, 0.2376], ["C", 0.8333, 0.0, 0.2376], ["C", 0.6667, 0.1667, 0.2376], ["C", 0.8333, 0.5, 0.2376], ["C", 0.0, 0.8333, 0.2376], ["C", 0.0, 0.3333, 0.2376], ["H", 0.1667, 0.6667, 0.2614], ["H", 0.3333, 0.0, 0.2614], ["H", 0.1667, 0.1667, 0.2614], ["H", 0.3333, 0.5, 0.2614], ["H", 0.5, 0.8333, 0.2614], ["H", 0.5, 0.3333, 0.2614], ["H", 0.6667, 0.6667, 0.2614], ["H", 0.8333, 0.0, 0.2614], ["H", 0.6667, 0.1667, 0.2614], ["H", 0.8333, 0.5, 0.2614], ["H", 0.0, 0.8333, 0.2614], ["H", 0.0, 0.3333, 0.2614], ["O", 0.137, 0.6797, 0.6952], ["Si", 0.8703, 0.8604, 0.7972], ["O", 0.4911, 0.8877, 0.7074], ["Si", 0.5007, 0.3369, 0.6572], ["O", 0.1105, 0.2773, 0.7474], ["Sc", 0.1824, 0.5207, 0.6692], ["O", 0.1304, 0.2485, 0.9094], ["O", 0.0085, 0.3614, 0.7], ["O", 0.6246, 0.4372, 0.913], ["O", 0.7762, 0.8202, 0.9172], ["O", 0.4817, 0.3495, 0.748], ["O", 0.0819, 0.1506, 0.6972], ["Si", 0.1015, 0.3764, 0.7738], ["O", 0.2641, 0.5033, 0.7831], ["O", 0.3614, 0.1917, 0.644], ["O", 0.2617, 0.8546, 0.9101], ["Si", 0.105, 0.956, 0.8452], ["Si", 0.1724, 0.8338, 0.6805], ["O", 0.1551, 0.8419, 0.8554], ["O", 0.6411, 0.6227, 0.7499], ["O", 0.341, 0.6793, 0.9644], ["O", 0.7416, 0.1492, 0.8038], ["O", 0.9727, 0.9796, 0.9638], ["O", 0.4564, 0.7116, 0.8156], ["O", 0.6809, 0.8345, 0.9665], ["Si", 0.2576, 0.5491, 0.886], ["O", 0.036, 0.8975, 0.811], ["O", 0.3823, 0.5492, 0.9089], ["Sc", 0.5644, 0.6245, 0.8298], ["O", 0.2187, 0.7249, 0.7956], ["O", 0.5033, 0.4802, 0.6432], ["O", 0.523, 0.4213, 0.8198], ["O", 0.5767, 0.0677, 0.7529], ["O", 0.7899, 0.4242, 0.7088], ["Sc", 0.0857, 0.6675, 0.9307], ["O", 0.0677, 0.8925, 0.694], ["O", 0.9105, 0.1643, 0.8529], ["O", 0.1683, 0.3462, 0.9642], ["Si", 0.4926, 0.996, 0.6809], ["O", 0.4357, 0.7699, 0.7602], ["Sc", 0.4824, 0.4919, 0.7188], ["Si", 0.1181, 0.3035, 0.712], ["O", 0.8209, 0.6937, 0.646], ["O", 0.5369, 0.1552, 0.9142], ["O", 0.2375, 0.1268, 0.8457], ["O", 0.9881, 0.4846, 0.6461], ["Si", 0.5838, 0.1096, 0.8812], ["O", 0.4943, 0.9895, 0.9647], ["Si", 0.8777, 0.1436, 0.8174], ["Si", 0.6248, 0.166, 0.7837], ["Si", 0.3405, 0.6792, 0.7897], ["O", 0.9466, 0.6759, 0.9062], ["O", 0.6535, 0.3247, 0.9626], ["Si", 0.4438, 0.9033, 0.7414], ["O", 0.0273, 0.259, 0.8014], ["O", 0.2961, 0.9082, 0.7461], ["O", 0.3275, 0.176, 0.9611], ["Sc", 0.983, 0.5341, 0.7267], ["O", 0.3319, 0.9731, 0.6853], ["O", 0.8549, 0.1783, 0.964], ["O", 0.6192, 0.155, 0.6911], ["O", 0.7501, 0.6949, 0.8053], ["Sc", 0.7591, 0.6317, 0.8964], ["O", 0.0072, 0.5022, 0.9631], ["O", 0.0115, 0.4495, 0.7627], ["O", 0.1696, 0.8383, 0.9638], ["O", 0.2352, 0.4354, 0.8603], ["O", 0.6518, 0.6439, 0.6937], ["Sc", 0.7866, 0.9372, 0.8725], ["O", 0.9, 0.9005, 0.763], ["Sc", 0.1336, 0.8188, 0.7733], ["O", 0.827, 0.1737, 0.6454], ["O", 0.8407, 0.8936, 0.6888], ["Sc", 0.6001, 0.2748, 0.725], ["Sc", 0.8219, 0.7553, 0.7302], ["O", 0.3115, 0.7091, 0.8711], ["Si", 0.8281, 0.8399, 0.9512], ["O", 0.1693, 0.3575, 0.6449], ["Sc", 0.3528, 0.0079, 0.9421], ["Sc", 0.118, 0.2239, 0.8658], ["Si", 0.7325, 0.7519, 0.6667], ["Sc", 0.6248, 0.4722, 0.7787], ["O", 0.6325, 0.2497, 0.8608], ["O", 0.4246, 0.0003, 0.8655], ["O", 0.1245, 0.5185, 0.9083], ["Si", 0.0128, 0.9994, 0.6802], ["O", 0.6792, 0.7211, 0.8655], ["O", 0.6508, 0.339, 0.6445], ["O", 0.2763, 0.4442, 0.704], ["O", 0.8282, 0.6951, 0.964], ["O", 0.4816, 0.1246, 0.8024], ["O", 0.8308, 0.9691, 0.8158], ["Sc", 0.3046, 0.3418, 0.9355], ["Si", 0.2861, 0.8458, 0.8745], ["O", 0.8171, 0.334, 0.9165], ["O", 0.6564, 0.813, 0.6447], ["Sc", 0.4637, 0.2224, 0.8363], ["O", 0.6627, 0.0167, 0.8863], ["O", 0.1487, 0.8179, 0.6449], ["Si", 0.6685, 0.3228, 0.9264], ["O", 0.6968, 0.3293, 0.7701], ["O", 0.4978, 0.3392, 0.6925], ["O", 0.0211, 0.0129, 0.6449], ["O", 0.9614, 0.6906, 0.7475], ["Sc", 0.8214, 0.3142, 0.6726], ["O", 0.9913, 0.9686, 0.867], ["Sc", 0.9842, 0.3266, 0.9343], ["O", 0.4843, 0.5158, 0.9631], ["O", 0.5105, 0.982, 0.6457], ["O", 0.3304, 0.6702, 0.6445], ["Sc", 0.4934, 0.6876, 0.941]]}, "structure_after_r2scan": {"lattice_angstrom": [[9.228, 5.328, 0.0], [-9.228, 5.328, 0.0], [0.0, 0.0, 45.034]], "sites_fractional": [["Si", 0.9986, 0.4954, 0.6094], ["Si", 0.1641, 0.8276, 0.6089], ["Si", 0.0047, 0.0014, 0.6084], ["Si", 0.1672, 0.3356, 0.6091], ["Si", 0.3342, 0.666, 0.6086], ["Si", 0.3357, 0.1669, 0.6077], ["Si", 0.499, 0.497, 0.6067], ["Si", 0.6643, 0.8292, 0.6082], ["Si", 0.5019, 0.9956, 0.6093], ["Si", 0.6659, 0.3325, 0.6068], ["Si", 0.8315, 0.6702, 0.6092], ["Si", 0.8342, 0.1658, 0.6093], ["C", 0.165, 0.6632, 0.5948], ["C", 0.3333, 0.9968, 0.5961], ["C", 0.1689, 0.168, 0.595], ["C", 0.3346, 0.5, 0.5942], ["C", 0.5008, 0.832, 0.5944], ["C", 0.5006, 0.3316, 0.5928], ["C", 0.6655, 0.6648, 0.594], ["C", 0.8341, 0.9979, 0.5958], ["C", 0.6661, 0.165, 0.595], ["C", 0.8337, 0.502, 0.596], ["C", 0.0003, 0.8327, 0.5949], ["C", 0.9991, 0.3313, 0.5943], ["Si", 0.166, 0.6655, 0.553], ["Si", 0.3333, 0.9991, 0.5532], ["Si", 0.167, 0.1672, 0.5529], ["Si", 0.3333, 0.5001, 0.5527], ["Si", 0.5001, 0.8329, 0.5527], ["Si", 0.4999, 0.3329, 0.5518], ["Si", 0.6664, 0.6663, 0.5524], ["Si", 0.8336, 0.9998, 0.5532], ["Si", 0.6664, 0.1661, 0.5529], ["Si", 0.8338, 0.5008, 0.5531], ["Si", 0.9998, 0.8329, 0.5529], ["Si", 0.9999, 0.333, 0.5529], ["C", 0.1667, 0.5, 0.5387], ["C", 0.3333, 0.8333, 0.5387], ["C", 0.1667, 1.0, 0.5387], ["C", 0.3333, 0.3333, 0.5387], ["C", 0.5, 0.6667, 0.5387], ["C", 0.5, 0.1667, 0.5387], ["C", 0.6667, 0.5, 0.5387], ["C", 0.8333, 0.8333, 0.5387], ["C", 0.6667, 1.0, 0.5387], ["C", 0.8333, 0.3333, 0.5387], ["C", 0.0, 0.6667, 0.5387], ["C", 0.0, 0.1667, 0.5387], ["Si", 0.1667, 0.5, 0.4967], ["Si", 0.3333, 0.8333, 0.4967], ["Si", 0.1667, 1.0, 0.4967], ["Si", 0.3333, 0.3333, 0.4967], ["Si", 0.5, 0.6667, 0.4967], ["Si", 0.5, 0.1667, 0.4967], ["Si", 0.6667, 0.5, 0.4967], ["Si", 0.8333, 0.8333, 0.4967], ["Si", 0.6667, 1.0, 0.4967], ["Si", 0.8333, 0.3333, 0.4967], ["Si", 0.0, 0.6667, 0.4967], ["Si", 0.0, 0.1667, 0.4967], ["C", 0.1667, 0.6667, 0.4827], ["C", 0.3333, 0.0, 0.4827], ["C", 0.1667, 0.1667, 0.4827], ["C", 0.3333, 0.5, 0.4827], ["C", 0.5, 0.8333, 0.4827], ["C", 0.5, 0.3333, 0.4827], ["C", 0.6667, 0.6667, 0.4827], ["C", 0.8333, 0.0, 0.4827], ["C", 0.6667, 0.1667, 0.4827], ["C", 0.8333, 0.5, 0.4827], ["C", 0.0, 0.8333, 0.4827], ["C", 0.0, 0.3333, 0.4827], ["Si", 0.1667, 0.6667, 0.4408], ["Si", 0.3333, 0.0, 0.4408], ["Si", 0.1667, 0.1667, 0.4408], ["Si", 0.3333, 0.5, 0.4408], ["Si", 0.5, 0.8333, 0.4408], ["Si", 0.5, 0.3333, 0.4408], ["Si", 0.6667, 0.6667, 0.4408], ["Si", 0.8333, 0.0, 0.4408], ["Si", 0.6667, 0.1667, 0.4408], ["Si", 0.8333, 0.5, 0.4408], ["Si", 0.0, 0.8333, 0.4408], ["Si", 0.0, 0.3333, 0.4408], ["C", 1.0, 0.5, 0.4269], ["C", 0.1667, 0.8333, 0.4269], ["C", 0.0, 0.0, 0.4269], ["C", 0.1667, 0.3333, 0.4269], ["C", 0.3333, 0.6667, 0.4269], ["C", 0.3333, 0.1667, 0.4269], ["C", 0.5, 0.5, 0.4269], ["C", 0.6667, 0.8333, 0.4269], ["C", 0.5, 1.0, 0.4269], ["C", 0.6667, 0.3333, 0.4269], ["C", 0.8333, 0.6667, 0.4269], ["C", 0.8333, 0.1667, 0.4269], ["Si", 1.0, 0.5, 0.3849], ["Si", 0.1667, 0.8333, 0.3849], ["Si", 0.0, 0.0, 0.3849], ["Si", 0.1667, 0.3333, 0.3849], ["Si", 0.3333, 0.6667, 0.3849], ["Si", 0.3333, 0.1667, 0.3849], ["Si", 0.5, 0.5, 0.3849], ["Si", 0.6667, 0.8333, 0.3849], ["Si", 0.5, 1.0, 0.3849], ["Si", 0.6667, 0.3333, 0.3849], ["Si", 0.8333, 0.6667, 0.3849], ["Si", 0.8333, 0.1667, 0.3849], ["C", 0.1667, 0.6667, 0.3709], ["C", 0.3333, 0.0, 0.3709], ["C", 0.1667, 0.1667, 0.3709], ["C", 0.3333, 0.5, 0.3709], ["C", 0.5, 0.8333, 0.3709], ["C", 0.5, 0.3333, 0.3709], ["C", 0.6667, 0.6667, 0.3709], ["C", 0.8333, 0.0, 0.3709], ["C", 0.6667, 0.1667, 0.3709], ["C", 0.8333, 0.5, 0.3709], ["C", 0.0, 0.8333, 0.3709], ["C", 0.0, 0.3333, 0.3709], ["H", 0.1667, 0.6667, 0.3471], ["H", 0.3333, 0.0, 0.3471], ["H", 0.1667, 0.1667, 0.3471], ["H", 0.3333, 0.5, 0.3471], ["H", 0.5, 0.8333, 0.3471], ["H", 0.5, 0.3333, 0.3471], ["H", 0.6667, 0.6667, 0.3471], ["H", 0.8333, 0.0, 0.3471], ["H", 0.6667, 0.1667, 0.3471], ["H", 0.8333, 0.5, 0.3471], ["H", 0.0, 0.8333, 0.3471], ["H", 0.0, 0.3333, 0.3471], ["Si", 0.0006, 0.5, 0.9993], ["Si", 0.1661, 0.834, 1.0], ["Si", 0.9972, 0.9995, 0.0006], ["Si", 0.1649, 0.3366, 0.0004], ["Si", 0.3316, 0.6682, 0.0004], ["Si", 0.332, 0.1693, 0.9986], ["Si", 0.4969, 0.5025, 0.9999], ["Si", 0.6672, 0.8355, 0.0034], ["Si", 0.5015, 0.9999, 0.0005], ["Si", 0.6645, 0.331, 0.9985], ["Si", 0.8318, 0.6687, 0.0006], ["Si", 0.8358, 0.1689, 0.9993], ["C", 0.1655, 0.6678, 0.0138], ["C", 0.3332, 0.0029, 0.0133], ["C", 0.165, 0.1673, 0.0128], ["C", 0.3318, 0.5015, 0.0144], ["C", 0.4995, 0.8333, 0.0146], ["C", 0.4991, 0.335, 0.0125], ["C", 0.6648, 0.666, 0.0147], ["C", 0.8336, 0.002, 0.0148], ["C", 0.6676, 0.1678, 0.0134], ["C", 0.8317, 0.5003, 0.0122], ["C", 0.9998, 0.834, 0.0141], ["C", 0.9997, 0.3353, 0.0144], ["Si", 0.1663, 0.6665, 0.0558], ["Si", 0.3333, 0.0009, 0.0555], ["Si", 0.1663, 0.1664, 0.0555], ["Si", 0.3329, 0.5003, 0.056], ["Si", 0.4998, 0.8332, 0.0564], ["Si", 0.4997, 0.3334, 0.0553], ["Si", 0.666, 0.6658, 0.0564], ["Si", 0.8336, 0.0009, 0.0564], ["Si", 0.6671, 0.167, 0.0555], ["Si", 0.8329, 0.4998, 0.0552], ["Si", 0.0001, 0.8333, 0.056], ["Si", 1.0, 0.3338, 0.0559], ["C", 0.1667, 0.5, 0.0698], ["C", 0.3333, 0.8333, 0.0698], ["C", 0.1667, 1.0, 0.0698], ["C", 0.3333, 0.3333, 0.0698], ["C", 0.5, 0.6667, 0.0698], ["C", 0.5, 0.1667, 0.0698], ["C", 0.6667, 0.5, 0.0698], ["C", 0.8333, 0.8333, 0.0698], ["C", 0.6667, 1.0, 0.0698], ["C", 0.8333, 0.3333, 0.0698], ["C", 0.0, 0.6667, 0.0698], ["C", 0.0, 0.1667, 0.0698], ["Si", 0.1667, 0.5, 0.1118], ["Si", 0.3333, 0.8333, 0.1118], ["Si", 0.1667, 1.0, 0.1118], ["Si", 0.3333, 0.3333, 0.1118], ["Si", 0.5, 0.6667, 0.1118], ["Si", 0.5, 0.1667, 0.1118], ["Si", 0.6667, 0.5, 0.1118], ["Si", 0.8333, 0.8333, 0.1118], ["Si", 0.6667, 1.0, 0.1118], ["Si", 0.8333, 0.3333, 0.1118], ["Si", 0.0, 0.6667, 0.1118], ["Si", 0.0, 0.1667, 0.1118], ["C", 0.1667, 0.6667, 0.1258], ["C", 0.3333, 0.0, 0.1258], ["C", 0.1667, 0.1667, 0.1258], ["C", 0.3333, 0.5, 0.1258], ["C", 0.5, 0.8333, 0.1258], ["C", 0.5, 0.3333, 0.1258], ["C", 0.6667, 0.6667, 0.1258], ["C", 0.8333, 0.0, 0.1258], ["C", 0.6667, 0.1667, 0.1258], ["C", 0.8333, 0.5, 0.1258], ["C", 0.0, 0.8333, 0.1258], ["C", 0.0, 0.3333, 0.1258], ["Si", 0.1667, 0.6667, 0.1677], ["Si", 0.3333, 0.0, 0.1677], ["Si", 0.1667, 0.1667, 0.1677], ["Si", 0.3333, 0.5, 0.1677], ["Si", 0.5, 0.8333, 0.1677], ["Si", 0.5, 0.3333, 0.1677], ["Si", 0.6667, 0.6667, 0.1677], ["Si", 0.8333, 0.0, 0.1677], ["Si", 0.6667, 0.1667, 0.1677], ["Si", 0.8333, 0.5, 0.1677], ["Si", 0.0, 0.8333, 0.1677], ["Si", 0.0, 0.3333, 0.1677], ["C", 1.0, 0.5, 0.1816], ["C", 0.1667, 0.8333, 0.1816], ["C", 0.0, 0.0, 0.1816], ["C", 0.1667, 0.3333, 0.1816], ["C", 0.3333, 0.6667, 0.1816], ["C", 0.3333, 0.1667, 0.1816], ["C", 0.5, 0.5, 0.1816], ["C", 0.6667, 0.8333, 0.1816], ["C", 0.5, 1.0, 0.1816], ["C", 0.6667, 0.3333, 0.1816], ["C", 0.8333, 0.6667, 0.1816], ["C", 0.8333, 0.1667, 0.1816], ["Si", 1.0, 0.5, 0.2236], ["Si", 0.1667, 0.8333, 0.2236], ["Si", 0.0, 0.0, 0.2236], ["Si", 0.1667, 0.3333, 0.2236], ["Si", 0.3333, 0.6667, 0.2236], ["Si", 0.3333, 0.1667, 0.2236], ["Si", 0.5, 0.5, 0.2236], ["Si", 0.6667, 0.8333, 0.2236], ["Si", 0.5, 1.0, 0.2236], ["Si", 0.6667, 0.3333, 0.2236], ["Si", 0.8333, 0.6667, 0.2236], ["Si", 0.8333, 0.1667, 0.2236], ["C", 0.1667, 0.6667, 0.2376], ["C", 0.3333, 0.0, 0.2376], ["C", 0.1667, 0.1667, 0.2376], ["C", 0.3333, 0.5, 0.2376], ["C", 0.5, 0.8333, 0.2376], ["C", 0.5, 0.3333, 0.2376], ["C", 0.6667, 0.6667, 0.2376], ["C", 0.8333, 0.0, 0.2376], ["C", 0.6667, 0.1667, 0.2376], ["C", 0.8333, 0.5, 0.2376], ["C", 0.0, 0.8333, 0.2376], ["C", 0.0, 0.3333, 0.2376], ["H", 0.1667, 0.6667, 0.2614], ["H", 0.3333, 0.0, 0.2614], ["H", 0.1667, 0.1667, 0.2614], ["H", 0.3333, 0.5, 0.2614], ["H", 0.5, 0.8333, 0.2614], ["H", 0.5, 0.3333, 0.2614], ["H", 0.6667, 0.6667, 0.2614], ["H", 0.8333, 0.0, 0.2614], ["H", 0.6667, 0.1667, 0.2614], ["H", 0.8333, 0.5, 0.2614], ["H", 0.0, 0.8333, 0.2614], ["H", 0.0, 0.3333, 0.2614], ["O", 0.1396, 0.6709, 0.6948], ["Si", 0.8786, 0.8489, 0.7969], ["O", 0.4975, 0.8774, 0.7059], ["Si", 0.5032, 0.3348, 0.6571], ["O", 0.113, 0.2627, 0.7468], ["Sc", 0.1868, 0.5144, 0.6688], ["O", 0.138, 0.2401, 0.909], ["O", 0.0125, 0.352, 0.6999], ["O", 0.6275, 0.43, 0.9125], ["O", 0.7844, 0.8186, 0.9168], ["O", 0.4871, 0.3418, 0.7482], ["O", 0.0901, 0.1439, 0.6964], ["Si", 0.1064, 0.361, 0.7738], ["O", 0.2705, 0.4854, 0.7827], ["O", 0.3631, 0.1902, 0.644], ["O", 0.27, 0.847, 0.9101], ["Si", 0.1122, 0.9457, 0.8452], ["Si", 0.175, 0.8252, 0.6803], ["O", 0.1634, 0.8322, 0.8552], ["O", 0.6585, 0.6098, 0.7493], ["O", 0.3396, 0.6757, 0.964], ["O", 0.7482, 0.138, 0.804], ["O", 0.9726, 0.9783, 0.9637], ["O", 0.4702, 0.699, 0.8133], ["O", 0.6802, 0.831, 0.9658], ["Si", 0.2614, 0.5397, 0.886], ["O", 0.0436, 0.8868, 0.8111], ["O", 0.3859, 0.5405, 0.909], ["Sc", 0.5758, 0.6129, 0.8295], ["O", 0.231, 0.7118, 0.7948], ["O", 0.506, 0.4779, 0.6432], ["O", 0.5336, 0.4103, 0.8194], ["O", 0.5855, 0.0417, 0.7537], ["O", 0.7959, 0.4196, 0.7088], ["Sc", 0.0932, 0.6634, 0.9312], ["O", 0.0686, 0.8826, 0.6938], ["O", 0.9151, 0.1505, 0.8529], ["O", 0.1685, 0.3428, 0.9639], ["Si", 0.4957, 0.9889, 0.6805], ["O", 0.4364, 0.743, 0.7572], ["Sc", 0.4891, 0.4879, 0.7194], ["Si", 0.123, 0.2948, 0.7116], ["O", 0.8209, 0.6903, 0.6458], ["O", 0.5406, 0.149, 0.9138], ["O", 0.2446, 0.1163, 0.8452], ["O", 0.9902, 0.4801, 0.646], ["Si", 0.5907, 0.1013, 0.8814], ["O", 0.4951, 0.9881, 0.9647], ["Si", 0.8831, 0.1297, 0.8173], ["Si", 0.6299, 0.1478, 0.783], ["Si", 0.3489, 0.6618, 0.7883], ["O", 0.9532, 0.669, 0.9065], ["O", 0.6547, 0.3205, 0.9624], ["Si", 0.4517, 0.8852, 0.7405], ["O", 0.0335, 0.2439, 0.8014], ["O", 0.3057, 0.8933, 0.7455], ["O", 0.3289, 0.1721, 0.9611], ["Sc", 0.9897, 0.5225, 0.7269], ["O", 0.3345, 0.9639, 0.6856], ["O", 0.8545, 0.1747, 0.9639], ["O", 0.6215, 0.1477, 0.6912], ["O", 0.7603, 0.6829, 0.805], ["Sc", 0.766, 0.6258, 0.8971], ["O", 0.0079, 0.4985, 0.963], ["O", 0.0182, 0.4364, 0.7629], ["O", 0.1708, 0.8366, 0.9635], ["O", 0.2369, 0.4256, 0.8603], ["O", 0.652, 0.6408, 0.6936], ["Sc", 0.7928, 0.9266, 0.8732], ["O", 0.9078, 0.8895, 0.7627], ["Sc", 0.1466, 0.809, 0.7734], ["O", 0.828, 0.1695, 0.6451], ["O", 0.8446, 0.8887, 0.6885], ["Sc", 0.6044, 0.2696, 0.7242], ["Sc", 0.8362, 0.7471, 0.7296], ["O", 0.3196, 0.7004, 0.871], ["Si", 0.8292, 0.8382, 0.9511], ["O", 0.1708, 0.3525, 0.6446], ["Sc", 0.354, 0.0037, 0.9418], ["Sc", 0.1242, 0.2139, 0.8655], ["Si", 0.7327, 0.748, 0.6666], ["Sc", 0.6351, 0.4589, 0.7783], ["O", 0.6404, 0.2389, 0.8602], ["O", 0.4322, 0.991, 0.8653], ["O", 0.1295, 0.5123, 0.9083], ["Si", 0.0161, 0.9917, 0.6797], ["O", 0.6886, 0.7121, 0.8654], ["O", 0.6524, 0.3351, 0.6444], ["O", 0.2809, 0.4366, 0.7042], ["O", 0.8279, 0.693, 0.9638], ["O", 0.4872, 0.111, 0.8017], ["O", 0.836, 0.9558, 0.8153], ["Sc", 0.3065, 0.336, 0.936], ["Si", 0.2942, 0.837, 0.8746], ["O", 0.8199, 0.3283, 0.9165], ["O", 0.6571, 0.8102, 0.6447], ["Sc", 0.4712, 0.2103, 0.8357], ["O", 0.6676, 0.0068, 0.8871], ["O", 0.1503, 0.8128, 0.6448], ["Si", 0.6707, 0.3159, 0.9264], ["O", 0.6991, 0.3093, 0.7685], ["O", 0.5039, 0.3374, 0.6924], ["O", 0.0237, 0.007, 0.6446], ["O", 0.9749, 0.6827, 0.7476], ["Sc", 0.8256, 0.3106, 0.6718], ["O", 0.9982, 0.958, 0.8668], ["Sc", 0.9859, 0.3221, 0.9349], ["O", 0.4848, 0.5126, 0.9632], ["O", 0.5123, 0.98, 0.6452], ["O", 0.3306, 0.6664, 0.6444], ["Sc", 0.4926, 0.6819, 0.9411]]}, "definitions": "The barrier for holes is the channel's valence edge less the insulator's, and that for electrons is the insulator's conduction edge less the channel's. By our own rule, the glass's valence edge passes over one filled level for every 20 anions, which in oxides usually puts it 0.2 to 0.7 eV under the highest, and with nitrogen can put it further. Its conduction edge passes over up to as many empty levels that are spread over fewer than ten atoms.", "run_times": ["r²SCAN and HSE06 on the channel's crystal (8 atoms): 8 s on 16 vCPUs (Intel Xeon).", "melt, quench and vibrations of the glass with PET-MAD, 6 runs (110 atoms): 1,724 to 2,504 s each on 4 vCPUs (AMD EPYC).", "r²SCAN relaxation of the glass in the DFT code, 6 runs (110 atoms): 144 to 370 s each on 16 vCPUs (AMD EPYC, Intel Xeon).", "levels of the glass in the DFT code, once with HSE06 and twice with dielectric-dependent PBE0, 6 runs (110 atoms): 204 to 1,012 s each on 16 vCPUs (AMD EPYC).", "melt and quench of the insulator on the channel with PET-MAD, 10 runs (279 atoms): 654 to 3,065 s each on 16 vCPUs (AMD EPYC, Intel Xeon).", "r²SCAN relaxation of the stack in the DFT code, 10 runs (375 atoms): 153 to 298 s each on 16 vCPUs (AMD EPYC, Intel Xeon)."]}